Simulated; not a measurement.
{"formula": "K2Ag2NpSe4", "space_group": "C2/m", "property": "band gap", "method": {"name": "HSE06, without phonons or spin–orbit coupling", "program": "dft", "known_error": "We have no test on such magnets, and in our tests on four magnetic dioxides of actinides HSE06 missed the measured gap by 0.3 eV on average."}, "notes": ["Whether the gap is direct is judged in the zone of the magnetic cell, which is twice as large as the crystal's primitive cell and folds its bands.", "Spin–orbit coupling, which is left out, splits a partly filled f shell, and may change this gap markedly.", "The remaining notes are on the crystal's structure and ground state.", "A partly filled 5f shell has several states in r²SCAN, and a calculation can end in one that is up to 0.1 eV per atom above the lowest, with another gap and another ranking of the magnetic orders.", "The ground state's moments on neptunium are the spins alone, without the orbital moments that spin–orbit coupling brings. The real moments on neptunium, and their order, may be quite different, or they may vanish.", "r²SCAN puts the filled 5f levels of neptunium too high and the empty ones too low, so the real gap may be much wider than r²SCAN's.", "r²SCAN+rVV10 can choose the wrong magnetic order, or give one to a crystal that really has none."], "values": {"band_gap_eV": 1.37, "gap_type": "indirect", "least_direct_gap_eV": 1.54, "band_gap_with_spin_orbit_eV": null}, "structure": {"cell": {"a": 15.285, "b": 4.207, "c": 7.876, "beta": 110.7}, "sites": [["K", "4i", 0.1345, 0, 0.5718], ["Ag", "4i", 0.3174, 0, 0.016], ["Np", "2a", 0, 0, 0], ["Se", "4i", 0.195, 0, 0.2036], ["Se", "4i", 0.4905, 0, 0.2436]], "relaxed_in": "r²SCAN+rVV10", "starting_structure": "a calculated one from the Alexandria database"}, "ground_state": {"method": "r²SCAN+rVV10", "program": "dft", "energy_above_hull_meV_per_atom": 0, "band_gap_eV": 0.7, "band_gap_with_spin_orbit_eV": 0.64, "magnetic_order": "antiferromagnetic"}, "notes_on_the_results": {"notes": ["HSE06 with spin–orbit coupling isn't set up here for magnets. The change that the coupling makes in r²SCAN+rVV10 would leave a gap of 1.31 eV, but what it does to this partly filled shell there needn't hold in HSE06."]}, "run_times": {"this_property": ["HSE06 single point with band energies (18 atoms, 3×3×3 k-mesh, bands at 8 k-points, spin-polarised): 15 min on 32 vCPUs (Intel Xeon).", "PBEsol+U single point, 2 runs (18 atoms, 8 k-points, spin-polarised): 36 s to 7.2 min each on 4 vCPUs (Intel Xeon).", "PBEsol+U search for the lowest filling of the orbitals (18 atoms, 8 k-points, spin-polarised, light settings): 7.6 min on 4 vCPUs (Intel Xeon).", "HSE06 single point with band energies, with its SCF unconverged, 2 runs (18 atoms, 3×3×3 k-mesh, bands at 8 k-points, spin-polarised): 5.6 to 8.6 min each on 32 vCPUs (Intel Xeon).", "Together these used 17 vCPU-hours."]}}